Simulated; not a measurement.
{"film": "amorphous In–Zn oxide (In:Zn = 1:5)", "defect": "an added water molecule", "series": "Water molecules in amorphous In–Zn oxide (In:Zn = 1:5), from site to site", "method": "Plane-wave PAW DFT in our DFT code, at the one k-point (¼, ¼, ¼) and at the film's own fixed lattice. r²SCAN found the structures, with the middle of a smooth cutoff at 330 eV in the searches and then at 540 eV. HSE06, DD-PBE0 and HISS are single points at those structures, at 510 eV. DD-PBE0 has 1/ε∞ = 0.253 of exact exchange, by the film's calculated ε∞, and HISS is a double range-separated hybrid. An even number of electrons was relaxed without spin, and then tested for a lower magnetic state in r²SCAN, but not in the hybrids. \"HSE06, relaxed\" is no single point, but has each structure converged again in HSE06. At each charge DFT relaxed starting structures about the site. Where a first round of those gave a form of the wanted sort, with an even number of electrons, a learned potential proposed more. The lowest form of that sort was taken, which needn't be the lowest in the cell. Where hops were searched, it then settled, step by step, into any lower minimum that it reaches with its charge kept, either over less than 0.2 eV or, if that minimum is no hop away, by a way no higher than its lowest hop. The film wasn't annealed about it. Only the neutral molecule was searched, whole or split into two hydroxyls. For those, each H in turn was also tried on every O within 6 Å of the chosen one, so they needn't be neighbours. The first starts lay within about 3.5 Å of the chosen O, and were followed wherever they relaxed to. No dispersion correction was added, which would lower a molecule's energy in the film. Its turning and rattling are treated as harmonic vibrations, which is crude in a wide void. A formation energy counts from the free molecule at rest. The edges are from a 2×2×2 mesh through Γ. Electrons that spread over more than a quarter of the atoms are the band's, and give no value. Atoms' charges and spins, lengths and harmonic wavenumbers are r²SCAN's, the last with all but the defect's own atoms held. A free energy adds the ideal gases, those atoms' modes and an O₂'s spin states, less the chosen O's three modes for each O of the film that those atoms include or replace, and no other change in the film's vibrations or edges. To see whether the glass itself had relaxed, each of r²SCAN's forms was undone and relaxed, which can miss a gain. A form one hop away wasn't, and may include one. It's the end of a hop that was recorded, and others may end lower. In, Ga and Zn count as bonded to O, F or N within 2.65, 2.35 and 2.5 Å, and to Cl within 0.35 more. Two anions are bonded within 2.1 Å, or 2.3 with Cl. A metal's count of O leaves out an added O₂. Its bond to O is broken or made if it passes that length by 0.15 Å on both sides. Coordinates are in Å from the middle of the defect's anions, or from the O that has most of a lone hole, as are a form's distances to the chosen site and to other forms. The film's change leaves out any atom that is added or taken out, with its bonds.", "film's_making": "The film is modelled by 6 cubic, periodic and stoichiometric cells of 150 atoms, with no surface and no hydrogen of their own. A learned potential cooled each from a melt, at 30 K/ps from 1,900 to 700 K, at no pressure. Most compositions were cooled more slowly, but those like this one then tend to crystallise. 2 more of this film's cells were dropped for beginning to crystallise. r²SCAN relaxed the cells to zero pressure, though a cube keeps a shear stress of about 1 GPa, and aged them: it put a vacancy (neutral, and +2) or a proton at each O, or a hydride beside each metal atom, relaxed, undid that and relaxed again, and kept any form that was over 0.04 eV lower with no O–O or metal–metal bond. A wider search can still find lower ones. A sputtered or ALD film isn't made so, and its structure may differ.", "known_errors": "At 30 sites of ten such defects in three compositions, r²SCAN's search was repeated with up to twice the starts and other random shakes. Of their 55 forms, 51 kept their energy within 0.05 eV. The other four differed by 0.3 to 0.5 eV (20 to 35% of r²SCAN's mean gap), two each way, so a search can miss a lower form. In cells four times as large, relaxed again in r²SCAN at the lower cutoff and with no new search, 55 formation energies moved by 0.13 eV, and 39 levels by 0.12 (root mean squares; both about 9% of that gap). Those of charged added O, of two holes and of two trapped electrons moved by up to 0.5. At the same structures, 16 r²SCAN levels differed in VASP by 0.04 eV, and 47 formation energies by 0.08 (root mean squares; 3 and 6% of that gap).", "lab_check": "No energy or level of this defect in an amorphous film was compared with a measurement, so those and their trends with composition are unchecked. In crystals, the enthalpies of making Zn(OH)₂, GaOOH and In(OH)₃ from their metals' oxides and water vapour were compared with measured ones, at 298 K and with r²SCAN's harmonic modes. HSE06's were 20% off (0.14 eV for each H₂O; a root mean square), within our bar of 0.2 eV, DD-PBE0's 19%, HISS's 18% and r²SCAN's 6%. HSE06's changes between metals were off by 97% of the measured changes (0.2 eV), which misses our bar of 50%, mostly as it binds GaOOH's water too weakly. The other hybrids' were about as far off, and r²SCAN's by 25%.", "cell": {"atoms": "In12 Zn60 O78", "side_Å": 12.31, "film's_density_g/cm³": 5.92}, "site": "cell 1, site 123, an O that was chosen beside its cell's widest void", "cell's_gap_eV": {"r²SCAN": 0.92, "HSE06": 2.04, "DD-PBE0": 2.76, "HISS": 2.92, "HSE06, relaxed": 2.07}, "charges": [{"charge": "0", "starting_structures": "172", "it_is": "two hydroxyls", "its_anions": [{"atom": "O", "its_metals_(and_how_many_O_each_has)": "Zn at 1.98 Å (4 O), Zn at 2.01 Å (4 O), In at 2.25 Å (5 O)", "Bader_charge_e": -1.29}, {"atom": "O", "its_metals_(and_how_many_O_each_has)": "Zn at 1.98 Å (4 O), In at 2.24 Å (6 O)", "Bader_charge_e": -1.31}], "hydrogen": [{"nearest_O_Å": 1.01, "next_O_Å": 1.61, "between_those_O_Å": 2.6, "nearest_O's_metals": "Zn at 1.98 Å (4 O), Zn at 2.01 Å (4 O), In at 2.25 Å (5 O)", "other_H_Å": 2.242, "Bader_charge_e": 0.63}, {"nearest_O_Å": 1.022, "next_O_Å": 1.5, "between_those_O_Å": 2.51, "nearest_O's_metals": "Zn at 1.98 Å (4 O), In at 2.24 Å (6 O)", "other_H_Å": 2.242, "Bader_charge_e": 0.63}], "from_the_chosen_site_Å": 1.23, "film's_change": {"furthest_move": "O by 1.56 Å", "move_over_0.5_Å": "2 O", "bonds_broken": "3 Zn–O", "bonds_made": "1 In–O and 1 Zn–O"}, "atoms_within_3.5_Å_xyz": "H 0.32 0.01 -0.05; O 1.25 0.21 0.29; O -1.25 -0.21 -0.29; H -1.50 -0.59 -1.20; Zn 0.73 0.64 2.15; Zn -1.50 -1.82 0.84; O -0.84 1.76 1.62; In -1.88 1.94 -0.33; Zn 2.50 -0.76 -0.95; In 1.73 2.20 -0.64; O -0.16 2.74 -1.32; O 2.19 0.85 -2.16; O -0.07 -3.10 1.22; O -2.07 -1.27 -2.41; O 0.88 -0.91 3.24; O -2.10 -1.06 2.56", "its_own_atoms'_wavenumbers_cm⁻¹": [2868, 2575, 1278, 1250, 1112, 1067, 513, 432, 421, 343, 310, 210], "formation_energy_eV": {"r²SCAN": -2.0, "HSE06": -1.77, "DD-PBE0": -1.79, "HISS": -2.05, "HSE06, relaxed": -1.76}, "to_add_for_a_free_energy_eV": {"against": "0.01 bar of H₂O", "100 °C": 0.85}, "lowest_form_of_the_other_sort": {"it_is": "a whole molecule", "its_anions": [{"atom": "O", "its_metals_(and_how_many_O_each_has)": "Zn at 2.00 Å (4 O), Zn at 2.39 Å (5 O)", "Bader_charge_e": -1.32}], "hydrogen": [{"nearest_O_Å": 1.05, "next_O_Å": 1.44, "between_those_O_Å": 2.45, "nearest_O's_metals": "Zn at 2.00 Å (4 O), Zn at 2.39 Å (5 O)", "other_H_Å": 1.788, "Bader_charge_e": 0.64}, {"nearest_O_Å": 1.034, "next_O_Å": 1.46, "between_those_O_Å": 2.47, "nearest_O's_metals": "Zn at 2.00 Å (4 O), Zn at 2.39 Å (5 O)", "other_H_Å": 1.788, "Bader_charge_e": 0.64}], "from_the_chosen_site_Å": 2.28, "film's_change": {"furthest_move": "O by 0.29 Å"}, "its_own_atoms'_wavenumbers_cm⁻¹": [2416, 2130, 1434, 1258, 1136, 1015, 401, 303, 237], "formation_energy_eV": {"r²SCAN": -1.15, "HSE06": -0.91, "DD-PBE0": -0.93, "HISS": -1.14, "HSE06, relaxed": -0.91}, "to_add_for_a_free_energy_eV": {"against": "0.01 bar of H₂O", "100 °C": 0.8}}}], "two_hydroxyls_over_the_whole_molecule_eV": {"r²SCAN": -0.85, "HSE06": -0.86, "DD-PBE0": -0.86, "HISS": -0.91, "HSE06, relaxed": -0.85}, "note_on_the_runs": "A run of rough relaxations has up to four, with the time of all and the steps of the longest.", "run_times": ["rough r²SCAN relaxations of a search, in our DFT code, 47 runs (150 to 153 atoms): 58 to 2,374 s each on 4 vCPUs (AMD EPYC, Intel Xeon).", "relaxations with a learned potential, and not DFT (153 atoms): 7 s on one shared H100.", "r²SCAN relaxation and single point, in our DFT code, 2 runs (153 atoms): 247 to 345 s each on 8 vCPUs (AMD EPYC, Intel Xeon).", "single points in HSE06, DD-PBE0, HISS, with the search for lower states, in our DFT code, 2 runs (153 atoms): 37 to 43 s each on one H100.", "HSE06 relaxation and single point, in our DFT code, 2 runs (153 atoms): 22 to 34 s each on one H100.", "r²SCAN force constants by finite differences, in our DFT code, 3 runs (150 to 153 atoms): 489 to 663 s each on 8 vCPUs (AMD EPYC, Intel Xeon).", "the molecule H₂O in each method, with its modes, in our DFT code (3 atoms): 249 s on 8 vCPUs (AMD EPYC).", "rough r²SCAN relaxations of a search, in our DFT code (150 atoms): 7 s on one H200.", "r²SCAN relaxation and single point, in our DFT code (150 atoms): 10 s on one H200.", "single points in HSE06, DD-PBE0, HISS, with the search for lower states, in our DFT code (150 atoms): 33 s on one H200.", "HSE06 relaxation and single point, in our DFT code (150 atoms): 16 s on one H200.", "single points in r²SCAN, HSE06, DD-PBE0, HISS, with the search for lower states, in our DFT code (150 atoms): 91 s on one H200.", "single points in HSE06, with the search for lower states, in our DFT code (150 atoms): 30 s on one H200."]}